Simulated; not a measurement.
{"formula": "MgAu7", "space_group": "I4/mmm", "property": "electric field gradients and quadrupole couplings", "method": {"name": "r²SCAN", "program": "our DFT code", "known_error": "These runs use's own PAW data, which differ from the ground state's."}, "notes": ["The gradients are for atoms at rest. Vzz is the tensor's principal value of largest size. A coupling is the size of eQVzz/h, for the isotope's tabulated quadrupole moment Q (Stone, IAEA, INDC(NDS)-0833, 2021). A site's number counts its element's sites in the structure's order.", "Spin–orbit coupling is left out, which can move the gradients at and beside Au. In our tests it moved some heavy elements' by next to nothing, and Bi's in Bi₂Se₃ by over half."], "caution": "Some of these results are doubtful; see the notes after them.", "structure": {"cell": {"a": 4.081, "c": 16.702}, "sites": [["Mg", "2a", 0, 0, 0], ["Au", "2b", 0, 0, 0.5], ["Au", "4e", 0, 0, 0.2528], ["Au", "8g", 0, 0.5, 0.1222]], "relaxed_in": "r²SCAN", "starting_structure": "a guess, made by putting other elements into another crystal's structure, and relaxing or resizing it with learned potentials"}, "values": {"sites": {"Mg": {"Vzz_1e21_V_per_m2": -0.04}, "Au1": {"Vzz_1e21_V_per_m2": -12.6, "asymmetry": 0.0, "Vzz_axis": "along c", "isotope": "197Au", "quadrupole_coupling_size_MHz": 167, "highest_NQR_line_MHz": 83.3}, "Au2": {"Vzz_1e21_V_per_m2": 1.33, "asymmetry": 0.0, "Vzz_axis": "along c", "isotope": "197Au", "quadrupole_coupling_size_MHz": 17.7, "highest_NQR_line_MHz": 8.83}, "Au3": {"Vzz_1e21_V_per_m2": -6.03, "asymmetry": 0.41, "Vzz_axis": "at right angles to c", "isotope": "197Au", "quadrupole_coupling_size_MHz": 79.8, "highest_NQR_line_MHz": 41.0}}}, "ground_state": {"method": "r²SCAN", "program": "our DFT code", "energy_above_hull_meV_per_atom": 0, "magnetic_order": "none"}, "notes_on_the_results": {"notes": ["By Löwdin's projections in our DFT code, Au1's d orbitals hold 9.79 electrons, and dxy + dx²−y² − (dxz + dyz)/2 − dz² is +0.02, with z along the axis of Vzz; Au2's d orbitals hold 9.79 electrons, and dxy + dx²−y² − (dxz + dyz)/2 − dz² is −0.01, with z along the axis of Vzz; Au3's d orbitals hold 9.78 electrons, and dxy + dx²−y² − (dxz + dyz)/2 − dz² is +0.01, with z along the axis of Vzz. These counts move charge from anions to cations, so they compare only between sites with like neighbours, and to about 0.03 electron. A positive imbalance makes Vzz more positive, but uneven p orbitals, which aren't counted, often outweigh it.", "The gradient at Au1, Au2 and Au3 is less sure than the known error says. Those of linear gold(I) were 11 to 38% too small, and those of square-planar gold(III) up to 1.9 mm/s off, most of all where the measured one is near zero.", "At Mg, a coarser mesh of k-points may change the gradient by up to a quarter, or by 0.04 × 10²¹ V/m² where it is small.", "At Mg the asymmetry comes out as 0.00, and 25Mg's coupling and highest NQR line as 0.184 and 0.055 MHz. Only Vzz is given as a value, and it shows only that the gradient is near zero, since in a metal so small a one may be mostly the k-mesh's noise.", "The remaining notes are on the crystal's structure and ground state.", "An estimate puts this formula's other structure higher. It rests on a stored DFT result in VASP's r²SCAN+D3, shifted by a fit to the scale of our DFT code's r²SCAN. Only the shift depends on a structure that a learned potential relaxed."]}, "run_times": {"this_property": ["Our DFT code, r²SCAN single point with electric field gradients (8 atoms, 3,087 k-points): 46 s on 4 vCPUs (Intel Xeon).", "Our DFT code, r²SCAN single point with electric field gradients on a coarser k-mesh as a check (8 atoms, 1,600 k-points): 90 s on 4 vCPUs (Intel Xeon).", "Our DFT code, r²SCAN single point (8 atoms, 576 k-points): 18 s on 4 vCPUs (AMD EPYC).", "Together these used 10 vCPU-minutes."]}}